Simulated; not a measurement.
{"reaction": "[Mg(C₃H₂O₄)(H₂O)₄] ⇌ [Mg(C₃H₂O₄)(OH)(H₂O)₃]⁻ + H⁺", "what": "Loss of a proton from Mg(II) with 1 × malonate, at a net charge of 0", "ligand": {"name": "malonate", "as_a_neutral_molecule": "C₃H₄O₄", "SMILES_without_its_movable_protons,_and_with_its_donors_numbered": "[O-:1]C(=[O:2])CC([O-:3])=[O:4]"}, "about": "An equilibrium in water at 25 °C and infinite dilution, of the sort that decides what wet etches, cleans and polishes dissolve and keep in solution. A complex here has one central atom, and is given in its lowest form found, with whatever number of bound waters that has. Ions and ligands are crossed to fill series, so many of these species would really precipitate, polymerise or react further, or form too slowly to be seen, and none of that is considered.", "series": ["Loss of a proton from M(II) with 1 × malonate, at a net charge of 0", "Loss of a proton from Mg(II) with 1 × L, at a net charge of 0", "Loss of a proton from Mg(II) with n × malonate, at a net charge of +2 − 2n", "Loss of a proton from Mg(II) with 1 × malonate, at a net charge of q"], "method": {"solvent": "There are two models of the water, both inside a continuum. The fuller one gives each solute 12 explicit outer waters, beyond any that are bound to its centre. The other has no outer waters. The continuum has no hydrogen bonds, and hydrates small or highly charged ions too weakly, so without outer waters a reaction that neutralises charge is often too favourable by many powers of ten.", "structures": "The learned potential OrbMol-v2, with a cheap continuum and corrections from DFT, searched the number of bound waters, the donors, the protons' places, the shape and the conformation. The lowest forms were then relaxed in B3LYP-D4 by PySCF, in C-PCM water with SMD's radii, with def2-SVP on H to F, def2-TZVP on heavier atoms (less the main groups' f functions), and diffuse functions on N, chalcogens and halogens. They were ranked by their free energy in ωB97M-V, the main method, less 8 kJ/mol for each bound water, which is our estimate of its gain from outer waters. The lowest was given outer waters, as were any close second and any likely form with one or two more bound waters, which may last only among outer ones. The lowest of those was then taken, by that method and the potential's vibrations, or by DFT's own where those were in doubt. It's used in every method. The model with no outer waters uses the form from which that cluster was begun, which needn't be its own lowest. Except under its clusters, a species is described below as it is with no outer waters.", "outer_waters": "The learned potential searched about 250 arrangements of the outer waters on that form, and B3LYP-D4 relaxed the whole of the likeliest cluster in which the solute keeps its protons and ligands. Its vibrations are from one-sided differences of DFT's forces, less the potential's estimate of their anharmonic error. A solute X has the chemical potential of X(H₂O)₁₂, less that of (H₂O)₁₂ at a twelfth of the liquid's concentration. One minimum so stands for the liquid's many arrangements. Bound waters may come off as it relaxes, which leaves more than 12 outer ones, and those further ones are subtracted at water's own chemical potential. The solute's conformation isn't searched again among the waters, so it may keep an inner hydrogen bond that they would really open. A free ligand, or an ion with only water's ligands, usually has the mean of two or three independent searches. Any CCSD(T) value with outer waters is ωB97M-V's, plus what CCSD(T) changes in the reaction without them, in which each proton is for this counted as H₃O⁺ less H₂O. There is none if a species has another form among the waters.", "free_energies": "All methods share the terms for nuclear motion: a rigid rotor with B3LYP-D4's unscaled harmonic vibrations, from differences of its forces, with Grimme's free-rotor entropy for modes under about 100 cm⁻¹. Small imaginary wavenumbers, which waters' nearly free turns often give, count as real. The terms include the spin's multiplicity and the symmetry number, which for a complex and its clusters is that of its donors on the nearest ideal polyhedron, halved if it's chiral and its ligand isn't. A linear complex has the whole molecule's, if that is larger. Other forms, conformers and orbital degeneracy aren't counted. Solutes are at 1 mol/L, and water is the pure liquid.", "energies": "Final energies are single points by PySCF, in the def2-TZVPD basis with density fitting, in SMD's continuum of water at 25 °C, with SMD18's radii for Br and I and at least 2 Å for each metal. Elements past Kr have def2's scalar-relativistic core potentials, and there is no other relativity, no spin–orbit coupling and no counterpoise correction. The second continuum is C-PCM, with 1.2 times the van der Waals radii (1.32 Å for H, and at least 2.4 Å for metals) and no surface tensions. The values in a vacuum are on the same structures. There most ions with two or more negative charges don't bind their last electrons, which only the basis holds in.", "water": "With outer waters, a water molecule's chemical potential is the step from (H₂O)₁₂ to (H₂O)₁₃, by the means of about 16 searches of each. Without them, it's that of one molecule in the continuum, at 55.34 mol/L.", "protons": "With outer waters, the proton's chemical potential is calculated, as the step from (H₂O)₁₂ to H⁺(H₂O)₁₂. Without them it isn't calculated: its hydration free energy is −1112.5 kJ/mol, which Tissandier and colleagues derived from measurements (as given by Kelly, Cramer and Truhlar, J. Phys. Chem. B 111, 408).", "properties": "Charges, spins and Wiberg's bond orders are of ωB97M-V's orbitals in SMD, in intrinsic atomic orbitals that are built on the free atoms' Hartree–Fock orbitals. The frontier levels are that calculation's too, where the lowest empty one is often a diffuse state, and the dipole is about the centre of mass.", "tests": "Of 464 species that were searched again with twice the starts, 13 came out over 14 kJ/mol lower with outer waters, which is 2.5 powers of ten in a constant, and 13 as much higher. The largest fall was 25 kJ/mol. Of 925 searches of outer waters on ions that had several, 1 ended over 25 kJ/mol above their middle one, or the lower of two. Such a stray is left out, but wouldn't be noticed in a complex with a ligand, which nearly always has only one. In 189 reactions with no outer waters, ωB97M-V/def2-QZVPPD was 2.9 kJ/mol from the main method on average (4.2% of their free energies' mean size). In 189 reactions with no outer waters, ωB97M-V by Psi4 was 0.9 kJ/mol from the main method on average (1.3% of their free energies' mean size).", "runs": "The runs below include those on rival forms, whose warnings needn't apply to the forms that are used."}, "results": [{"model": "with 12 outer waters", "equation": "[Mg(C₃H₂O₄)(H₂O)₄] ⇌ [Mg(C₃H₂O₄)(OH)(H₂O)₃]⁻ + H⁺", "known_error": "Against 183 pKa values of complexes and oxoacids that were measured, or follow from measured constants, ωB97M-V's values with 12 outer waters were 1.6 powers of ten off on average (26% of their mean size), with a mean error of −0.3. The other methods' average misses were: PBE0-D3(BJ) 2.2, r²SCAN-D4 2.6, CCSD(T) 2.1 (on 81). Between like-charged cases that differ only in the ion or the ligand, the 1548 changes were off by 55% of their measured mean size, and 90% of the 1221 of a power of ten or more had the right sign. Within one oxidation state, the 563 changes were off by 80% of their measured mean size, and 85% of the 362 of a power of ten or more had the right sign. The check of ωB97M-V, whose marks were 2 powers of ten, 50% and 85%, was missed. For the 50 with this case's charges, the mean error was −1.0, with a standard deviation of 2.2. For the 5 with this ion, the mean error was −1.9, with a standard deviation of 2.0. Too few have this ligand to give an error for those.", "scatter": "Independent searches of one solute's outer waters scatter by about 6 kJ/mol, which here is a standard deviation of about 1.4 in the value.", "pKa": {"ωB97M-V": 9.9, "PBE0-D3(BJ)": 8.7, "r²SCAN-D4": 7.5}, "agreement": "The 3 methods agree in sign, and span 2.4, or 24% of ωB97M-V's value. They share the structures and the model of the water, whose errors aren't in that spread."}, {"model": "with no outer waters", "equation": "[Mg(C₃H₂O₄)(H₂O)₄] ⇌ [Mg(C₃H₂O₄)(OH)(H₂O)₃]⁻ + H⁺", "known_error": "Against 184 pKa values of complexes and oxoacids that were measured, or follow from measured constants, ωB97M-V's values with no outer waters were 3.7 powers of ten off on average (61% of their mean size), with a mean error of −1.6. The other methods' average misses were: PBE0-D3(BJ) 3.7, r²SCAN-D4 3.6, LC-ωPBE-D3(BJ) 3.8, CCSD(T) 4.3 (on 98). Between like-charged cases that differ only in the ion or the ligand, the 1583 changes were off by 91% of their measured mean size, and 87% of the 1256 of a power of ten or more had the right sign. Within one oxidation state, the 564 changes were off by 118% of their measured mean size, and 85% of the 363 of a power of ten or more had the right sign. The check of ωB97M-V, whose marks were 2 powers of ten, 50% and 85%, was missed. For the 51 with this case's charges, the mean error was −1.4, with a standard deviation of 3.9. For the 5 with this ion, the mean error was −0.4, with a standard deviation of 2.3. Too few have this ligand to give an error for those.", "pKa": {"ωB97M-V": 14.2, "PBE0-D3(BJ)": 16.7, "r²SCAN-D4": 15.3, "LC-ωPBE-D3(BJ)": 17.0}, "agreement": "The 4 methods agree in sign, and span 2.8, or 20% of ωB97M-V's value. They share the structures and the model of the water, whose errors aren't in that spread.", "in_another_continuum": {"ωB97M-V in C-PCM": 14.3}}], "free_energy's_parts_kJ_per_mol": {"ωB97M-V energy in a vacuum": 1314.0, "ωB97M-V SMD solvation": -71.2, "the protons' cited hydration": -1112.5, "B3LYP-D4 nuclear motion, with spin and symmetry": -49.4, "total with no outer waters": 80.9, "ωB97M-V change to the model with outer waters": -24.3, "total with 12 outer waters": 56.6}, "species": [{"species": "[Mg(C₃H₂O₄)(H₂O)₄]", "spin": "singlet", "coordination_number": 6, "shape": "octahedral", "opposite_each_other": ["H₂O and H₂O", "H₂O and carboxyl O of C₃H₂O₄", "H₂O and carboxyl O of C₃H₂O₄"], "bonds_to_the_centre": [{"donor": "carboxyl O of C₃H₂O₄", "B3LYP-D4_lengths_Å": [2.018, 2.025], "ωB97M-V_bond_orders": [0.11, 0.11]}, {"donor": "H₂O", "B3LYP-D4_lengths_Å": [2.098, 2.108, 2.118, 2.121], "ωB97M-V_bond_orders": [0.09, 0.09, 0.09, 0.09]}], "ωB97M-V_charges_e": {"Mg": 1.65, "C₃H₂O₄": -1.85, "H₂O, on average": 0.05}, "most_positive_proton": {"on": "O", "ωB97M-V_charge_e": 0.433, "B3LYP-D4_bond_length_Å": 0.97}, "ωB97M-V_levels_eV": {"highest filled": -9.676, "lowest empty": 0.499}, "ωB97M-V_dipole_D": 24.64, "ωB97M-V_SMD_solvation_energy_kJ_per_mol": -322.6, "B3LYP-D4_zero_point_energy_kJ_per_mol": 396.8, "symmetry_number": 2, "searched": {"relaxations by the learned potential": 660, "constitutions ranked by DFT": 81, "forms that DFT began to relax": 11}, "other_forms": [{"form": "[Mg(C₃H₂O₄)(H₂O)₅]", "spin": "singlet", "shape": "octahedral", "donors": {"carboxyl O of C₃H₂O₄": 1, "H₂O": 5}, "free_energy_above_it_with_no_outer_waters_kJ_per_mol": {"ωB97M-V": 22.1, "PBE0-D3(BJ)": 20.9, "r²SCAN-D4": 16.2, "LC-ωPBE-D3(BJ)": 25.7}}, {"form": "[Mg(C₃H₂O₄)(H₂O)₃]", "spin": "singlet", "shape": "trigonal bipyramidal", "donors": {"carboxyl O of C₃H₂O₄": 2, "H₂O": 3}, "free_energy_above_it_with_no_outer_waters_kJ_per_mol": {"ωB97M-V": 9.8, "PBE0-D3(BJ)": 6.7, "r²SCAN-D4": 11.3, "LC-ωPBE-D3(BJ)": 6.4}}], "B3LYP-D4_harmonic_wavenumbers_cm⁻¹": "35 47 51 79 83 106 109 112 126 139 141 147 153 159 187 225 231 254 267 282 303 310 325 376 384 399 406 448 489 495 512 514 564 660 716 819 952 969 974 1163 1286 1364 1405 1445 1575 1578 1579 1580 1590 1609 3050 3153 3763 3766 3766 3768 3836 3840 3840 3843", "B3LYP-D4_atoms_Å": "Mg 0.000 0.000 0.000; O -0.248 -1.511 1.324; C 0.174 -2.713 1.247; O -0.183 -3.625 2.023; C 1.206 -3.045 0.162; C 0.879 -2.564 -1.256; O 0.520 -1.347 -1.409; O 1.009 -3.370 -2.201; H 1.399 -4.123 0.152; H 2.141 -2.535 0.456; O 2.023 0.329 0.536; O 0.199 1.618 -1.337; O -2.016 -0.066 -0.657; O -0.545 1.343 1.517; H 2.702 0.127 -0.127; H 2.283 1.180 0.922; H 0.891 2.283 -1.197; H -0.588 2.111 -1.617; H -2.258 -0.828 -1.207; H -2.716 -0.001 0.013; H -0.965 2.187 1.287; H -1.038 1.005 2.281", "forms_compared_with_outer_waters": {"about": "Each is from its own search, and as DFT left it. Their free energies are by ωB97M-V and the learned potential's vibrations, and are unsure by about 10 kJ/mol. ", "forms": [{"form": "[Mg(C₃H₂O₄)(H₂O)₄]", "spin": "singlet", "shape": "octahedral", "donors": {"carboxyl O of C₃H₂O₄": 2, "H₂O": 4}, "free_energy_kJ_per_mol": 0}, {"form": "[Mg(C₃H₂O₄)(H₂O)₅]", "spin": "singlet", "shape": "octahedral", "donors": {"carboxyl O of C₃H₂O₄": 1, "H₂O": 5}, "free_energy_kJ_per_mol": 13}]}, "its_clusters_with_outer_waters": [{"hydrogen_bonds_given_to_the_outer_waters": 8, "hydrogen_bonds_taken_from_them": 7, "ωB97M-V_charge_on_them_e": 0.06, "B3LYP-D4_bonds_to_the_centre_Å": {"carboxyl O of C₃H₂O₄": [2.036, 2.045], "H₂O": [2.118, 2.122, 2.129, 2.132]}, "ωB97M-V_chemical_potential_less_that_with_no_outer_waters_kJ_per_mol": -13.7}], "the_first_cluster's_B3LYP-D4_atoms_Å": "Mg 0.000 0.000 0.000; O 0.020 -1.073 1.730; C 0.366 -2.286 1.882; O -0.020 -3.005 2.836; C 1.323 -2.908 0.862; C 0.873 -2.814 -0.593; O 0.241 -1.781 -0.975; O 1.161 -3.754 -1.376; H 1.529 -3.952 1.120; H 2.274 -2.351 0.923; O 2.095 0.314 0.023; O -0.057 0.970 -1.898; O -2.120 -0.072 -0.187; O -0.297 1.833 1.028; H 2.431 0.596 -0.859; H 2.354 1.033 0.644; H 0.837 1.212 -2.242; H -0.617 1.772 -1.879; H -2.391 -0.770 -0.829; H -2.610 -0.256 0.657; H -0.792 2.443 0.449; H -0.856 1.759 1.855; O 0.974 -2.710 -3.974; H 0.967 -3.102 -3.069; H 0.262 -2.033 -3.971; O -3.356 -0.428 2.180; H -3.095 -1.201 2.744; H -4.338 -0.362 2.214; O -1.825 1.563 3.191; H -2.470 0.880 2.872; H -2.354 2.353 3.377; O -2.500 -2.473 3.759; H -1.557 -2.627 3.481; H -2.446 -2.161 4.675; O 2.558 1.081 -2.581; H 3.117 1.823 -2.854; H 2.812 0.307 -3.153; O 2.450 -6.043 -0.608; H 2.462 -6.584 -1.411; H 1.984 -5.212 -0.872; O -2.121 2.596 -1.033; H -2.437 1.697 -0.791; H -2.883 3.066 -1.404; O 2.282 2.412 1.821; H 1.324 2.412 1.593; H 2.631 3.240 1.458; O 3.182 -1.129 -3.992; H 3.418 -0.981 -4.920; H 2.386 -1.725 -4.016; O -0.966 -0.656 -3.974; H -0.661 -0.021 -3.285; H -1.107 -0.132 -4.776; O -2.326 -2.127 -2.033; H -2.150 -1.645 -2.867; H -1.418 -2.246 -1.684; O -6.110 -0.180 2.270; H -6.540 -0.453 1.444; H -6.382 0.744 2.390"}, {"species": "[Mg(C₃H₂O₄)(OH)(H₂O)₃]⁻", "spin": "singlet", "coordination_number": 6, "shape": "octahedral", "opposite_each_other": ["H₂O and H₂O", "H₂O and carboxyl O of C₃H₂O₄", "OH and carboxyl O of C₃H₂O₄"], "bonds_to_the_centre": [{"donor": "carboxyl O of C₃H₂O₄", "B3LYP-D4_lengths_Å": [2.029, 2.042], "ωB97M-V_bond_orders": [0.11, 0.11]}, {"donor": "OH", "B3LYP-D4_lengths_Å": [2.002], "ωB97M-V_bond_orders": [0.12]}, {"donor": "H₂O", "B3LYP-D4_lengths_Å": [2.127, 2.137, 2.264], "ωB97M-V_bond_orders": [0.09, 0.08, 0.06]}], "ωB97M-V_charges_e": {"Mg": 1.64, "C₃H₂O₄": -1.86, "OH": -0.83, "H₂O, on average": 0.01}, "most_positive_proton": {"on": "O", "ωB97M-V_charge_e": 0.429, "B3LYP-D4_bond_length_Å": 0.97}, "ωB97M-V_levels_eV": {"highest filled": -9.604, "lowest empty": 0.628}, "ωB97M-V_dipole_D": 15.68, "ωB97M-V_SMD_solvation_energy_kJ_per_mol": -393.8, "B3LYP-D4_zero_point_energy_kJ_per_mol": 364.3, "symmetry_number": 1, "searched": {"relaxations by the learned potential": 220, "constitutions ranked by DFT": 32, "forms that DFT began to relax": 9}, "other_forms": [{"form": "[Mg(C₃H₂O₄)(OH)(H₂O)₂]⁻", "spin": "singlet", "shape": "trigonal bipyramidal", "donors": {"carboxyl O of C₃H₂O₄": 2, "H₂O": 2, "OH": 1}, "free_energy_above_it_with_no_outer_waters_kJ_per_mol": {"ωB97M-V": -5.7, "PBE0-D3(BJ)": -6.1, "r²SCAN-D4": -1.4, "LC-ωPBE-D3(BJ)": -8.0}}, {"form": "[Mg(C₃H₂O₄)(OH)(H₂O)₄]⁻", "spin": "singlet", "shape": "octahedral", "donors": {"carboxyl O of C₃H₂O₄": 1, "H₂O": 4, "OH": 1}, "free_energy_above_it_with_no_outer_waters_kJ_per_mol": {"ωB97M-V": 17.3, "PBE0-D3(BJ)": 14.7, "r²SCAN-D4": 11.2, "LC-ωPBE-D3(BJ)": 20.1}}], "B3LYP-D4_harmonic_wavenumbers_cm⁻¹": "35 48 73 84 84 105 106 125 133 138 145 153 177 211 223 244 266 299 309 310 327 367 383 404 439 452 457 463 484 506 564 660 714 818 824 952 968 974 1161 1284 1368 1402 1448 1562 1576 1582 1587 1605 3050 3151 3256 3762 3765 3813 3836 3836 3840", "B3LYP-D4_atoms_Å": "Mg 0.000 0.000 0.000; O -0.032 -1.183 1.664; C -0.827 -1.153 2.660; O -0.678 -1.846 3.691; C -2.057 -0.241 2.571; C -1.798 1.191 2.093; O -1.104 1.352 1.034; O -2.300 2.134 2.742; H -2.731 -0.702 1.827; H -2.579 -0.225 3.533; O 0.827 -1.314 -1.264; O -1.742 -1.150 -0.875; O 1.818 0.914 0.619; O -0.193 1.360 -1.637; H 1.303 -2.061 -0.878; H 2.519 1.013 -0.046; H 0.465 1.282 -2.346; H -2.240 -0.712 -1.581; H -0.236 2.306 -1.427; H 1.760 1.777 1.058; H -0.935 -1.537 -1.313", "forms_compared_with_outer_waters": {"about": "Each is from its own search, and as DFT left it. Their free energies are by ωB97M-V and the learned potential's vibrations, and are unsure by about 10 kJ/mol. ", "forms": [{"form": "[Mg(C₃H₂O₄)(OH)(H₂O)₃]⁻", "spin": "singlet", "shape": "octahedral", "donors": {"carboxyl O of C₃H₂O₄": 2, "OH": 1, "H₂O": 3}, "free_energy_kJ_per_mol": 0}, {"form": "[Mg(C₃H₂O₄)(OH)(H₂O)₄]⁻", "spin": "singlet", "shape": "octahedral", "donors": {"carboxyl O of C₃H₂O₄": 1, "H₂O": 4, "OH": 1}, "free_energy_kJ_per_mol": 4}]}, "its_clusters_with_outer_waters": [{"hydrogen_bonds_given_to_the_outer_waters": 7, "hydrogen_bonds_taken_from_them": 9, "ωB97M-V_charge_on_them_e": -0.35, "B3LYP-D4_bonds_to_the_centre_Å": {"carboxyl O of C₃H₂O₄": [2.067, 2.1], "OH": [2.024], "H₂O": [2.111, 2.127, 2.183]}, "ωB97M-V_chemical_potential_less_that_with_no_outer_waters_kJ_per_mol": -45.1}], "the_first_cluster's_B3LYP-D4_atoms_Å": "Mg 0.000 0.000 0.000; O -0.256 -0.713 1.959; C -1.185 -0.574 2.813; O -1.110 -0.960 4.004; C -2.499 0.075 2.363; C -2.300 1.253 1.429; O -1.773 1.020 0.296; O -2.642 2.407 1.796; H -3.047 -0.704 1.806; H -3.089 0.359 3.239; O 1.810 -0.874 -0.239; O -1.052 -1.657 -0.820; O 1.012 1.777 0.765; O 0.075 0.839 -1.935; H 2.157 -1.233 0.593; H 1.820 1.884 0.216; H 0.897 0.756 -2.473; H -1.730 -1.392 -1.488; H -0.213 1.774 -2.046; H 0.494 2.613 0.692; H -0.393 -2.201 -1.310; O 2.317 -1.328 2.751; H 2.581 -0.396 2.917; H 1.367 -1.225 2.505; O 2.466 0.713 -3.332; H 2.933 0.963 -2.496; H 2.566 1.477 -3.919; O -3.027 2.959 4.446; H -2.412 3.686 4.628; H -2.897 2.753 3.486; O 1.244 -2.807 -1.881; H 1.423 -2.493 -2.780; H 1.568 -2.062 -1.268; O 1.106 -2.145 5.170; H 0.283 -1.751 4.798; H 1.747 -1.962 4.451; O -0.716 3.923 0.548; H -1.496 3.504 0.993; H -0.578 4.777 0.985; O 2.499 1.452 3.111; H 1.938 1.627 2.320; H 3.320 1.938 2.942; O -2.927 -0.826 -2.667; H -3.002 0.149 -2.513; H -2.537 -0.910 -3.550; O -2.346 0.663 5.933; H -2.573 1.469 5.419; H -1.943 0.060 5.270; O -3.136 1.821 -1.926; H -2.696 1.593 -1.073; H -2.501 2.449 -2.320; O 3.251 1.171 -0.783; H 4.142 1.099 -0.410; H 2.763 0.293 -0.548; O -0.808 3.448 -2.157; H -0.284 4.082 -2.668; H -0.765 3.751 -1.219"}], "run_times": ["a search by a learned potential (OrbMol-v2, with a cheap continuum), with single points by B3LYP-D4 in C-PCM water in PySCF (25 atoms): 410 s on 16 vCPUs (AMD EPYC).", "relaxation of the likeliest forms by B3LYP-D4 in C-PCM water, in PySCF, 3 runs (22 to 25 atoms): 191 to 1,031 s each on 8 vCPUs (AMD EPYC).", "a search by a learned potential (OrbMol-v2, with a cheap continuum), with single points and forces by B3LYP-D4 in C-PCM water in PySCF, 3 runs (24 to 25 atoms): 489 to 666 s each on 16 vCPUs (AMD EPYC).", "a search by a learned potential (OrbMol-v2, with a cheap continuum), with single points by B3LYP-D4 in C-PCM water in PySCF (3 atoms): 18 s on 8 vCPUs (AMD EPYC).", "relaxation of the likeliest forms by B3LYP-D4 in C-PCM water, in PySCF (3 atoms): 17 s on 4 vCPUs (AMD EPYC).", "vibrations by B3LYP-D4 in C-PCM water, in PySCF (3 atoms): 5 s on 4 vCPUs (AMD EPYC).", "def2-TZVPD single points in PySCF, in four functionals in SMD water, and in ωB97M-V also in C-PCM and a vacuum, 10 runs (3 to 25 atoms): 11 to 935 s each on 4 vCPUs (AMD EPYC, Intel Xeon).", "vibrations by B3LYP-D4 in C-PCM water, in PySCF, 6 runs (18 to 25 atoms): 246 to 868 s each on 16 vCPUs (AMD EPYC, Intel Xeon).", "a search of outer waters by a learned potential (OrbMol-v2, with a cheap continuum), 5 runs (54 to 61 atoms): 763 to 1,101 s each on 32 vCPUs (AMD EPYC, Intel Xeon).", "relaxation with outer waters by B3LYP-D4 in C-PCM water, in PySCF, 5 runs (54 to 61 atoms): 795 to 1,178 s each on 16 vCPUs (AMD EPYC).", "def2-TZVPD single points in PySCF, in three functionals in SMD water, 5 runs (54 to 61 atoms): 758 to 1,092 s each on 32 vCPUs (AMD EPYC, Intel Xeon).", "vibrations with outer waters by B3LYP-D4 in C-PCM water, in PySCF, 6 runs (57 to 58 atoms): 1,226 to 2,107 s each on 32 vCPUs (AMD EPYC, Intel Xeon)."]}